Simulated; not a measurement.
{"formula": "RbZn2(BO3)Cl2", "space_group": "R32", "property": "refractive index and optical absorption", "method": {"name": "r²SCAN by independent particles, moved to HSE06's gap, without excitons, local fields, phonons or spin–orbit coupling", "program": "dft", "known_error": "In our tests on 54 crystals with direct gaps over 1.2 eV, it missed the refractive index measured below the gap by 3% on average, while Abbe numbers were about a quarter too high, and absorption near the edge was often only half the measured."}, "notes": ["The remaining notes are on the crystal's structure and ground state.", "The gap in r²SCAN is typically 20 to 30% too narrow, by our tests."], "values": {"refractive_index_at_long_wavelengths": 1.55, "electronic_permittivity": 2.39, "refractive_index_at_589_nm": 1.56, "refractive_index_at_589_nm_by_polarisation": {"across c": 1.56, "along c": 1.57}, "birefringence_at_long_wavelengths": 0.015, "birefringence_at_589_nm": 0.017, "abbe_number": 54, "onset_of_direct_absorption_at_1_per_μm_eV": 5.99, "onset_above_band_gap_eV": 0.38, "onset_of_direct_absorption_at_10_per_μm_eV": 6.69, "direct_absorption_at_589_nm_per_μm": 0, "efficiency_of_an_ideal_solar_cell_0.5_μm_thick_by_direct_absorption_percent": 0.0}, "structure": {"cell": {"a": 4.972, "c": 27.379}, "sites": [["Rb", "3a", 0, 0, 0], ["Zn", "6c", 0, 0, 0.1926], ["B", "3b", 0, 0, 0.5], ["O", "9e", 0.7236, 0, 0.5], ["Cl", "6c", 0, 0, 0.275]], "relaxed_in": "r²SCAN", "starting_structure": "a calculated one from the Open Quantum Materials Database"}, "ground_state": {"method": "r²SCAN", "program": "dft", "energy_above_hull_meV_per_atom": 0, "magnetic_order": "none"}, "notes_on_the_results": {"notes": ["Every transition is moved up by 1.20 eV, which makes the least direct gap 5.97 eV, as in HSE06. The band gap in HSE06 is 5.61 eV, and without phonons nothing is absorbed between the two.", "The transition across r²SCAN's least direct gap, at Γ, is allowed: its Kane energy 2|p|²/m is 3.04 eV, as a mean over polarisations (4.6 across c and 0.00 along c). That is summed over the 2 transitions within about 0.03 eV of the lowest.", "Some polarisation reaches 1 per μm at 5.98 eV, and at 6.41 eV all of them do, a spread of 0.43 eV. By axis, it is first reached at 5.98 eV across c and 6.41 eV along c.", "Up to 13 eV, the mean ε₂, smoothed, has peaks of 2.5 at 9.6 eV, 2.8 at 10.6 eV and 2.9 at 12.0 eV.", "The onsets share the error of HSE06's gap. In our tests on crystals other than halides to which it gave 4 to 6 eV, HSE06 missed 14 measured band gaps by 0.4 eV on average, nearly always too narrow, and 28 edges of absorption by as much, either way."]}, "run_times": {"this_property": ["HSE06 single point with band energies (9 atoms, 32 k-points, bands at 1 k-point): 16 s on 16 vCPUs (AMD EPYC).", "r²SCAN single point with independent-particle optics, 2 runs (9 atoms, 100 k-points): 9 s (1 k-point for the optics, 22 empty bands) and 7.2 min (38 empty bands) on 4 vCPUs (AMD EPYC).", "Together these used 34 vCPU-minutes."]}}